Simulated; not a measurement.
{"formula": "Y6IrI10", "space_group": "P-1", "property": "surface energy and band edges", "of": {"face": "(0 1 1)", "termination": "I, with I (out of YI) at 0.60 Å, I at 0.95 Å, Y (out of YI) at 1.98 Å, Y at 2.35 Å and Y at 2.83 Å beneath it as cut"}, "method": {"name": "r²SCAN+rVV10 on a slab, with HSE06 for the band edges that are marked so", "program": "dft", "known_error": "Magnets with a gap are untested, and on ten faces of other crystals ionisation energies were on average 0.8 eV too low in r²SCAN and 0.4 eV off in HSE06, and up to 1.7 and 1.1 too low."}, "notes": ["The slab was started in the crystal's magnetic order, and no other was tried at the face.", "The cut isn't flat, but goes round some atoms.", "The cut breaks 3.4 Y–I (3.24 to 3.28 Å) bonds per nm², for the two new faces together.", "The slab's atoms weren't shaken in DFT, so any distortion that orders the orbitals at the face may have been missed. In our tests with a U on six faces whose ions have a choice of orbitals, shaking lowered two surface energies, by 12 and 23%.", "The slab is bare and stoichiometric. A learned potential (PET-OMat) chose its cut and starting positions, from which r²SCAN+rVV10 relaxed it, with its middle held. A reconstruction may have been missed.", "The values leave out spin–orbit coupling.", "The remaining notes are on the crystal's structure and ground state.", "r²SCAN+rVV10 can choose the wrong magnetic order, or give one to a crystal that really has none."], "caution": "The crystal's structure or ground state is in some doubt; see the notes after the results.", "values": {"surface_energy_J_per_m2": 0.23, "ionisation_energy_eV": 4.09, "electron_affinity_eV": 3.89, "ionisation_energy_hse06_eV": 4.26, "electron_affinity_hse06_eV": 3.72, "gap_at_face_eV": 0.2, "tensile_surface_stress_averaged_over_directions_N_per_m": 0.0, "outer_atoms_move_out_from_slab_middle_A": {"I": 0.06}}, "structure": {"cell": {"a": 7.621, "b": 9.524, "c": 9.621, "alpha": 107.77, "beta": 97.2, "gamma": 105.14}, "sites": [["Y", "2i", 0.0294, 0.7171, 0.9163], ["Y", "2i", 0.115, 0.0403, 0.7532], ["Y", "2i", 0.3583, 0.1288, 0.1693], ["Ir", "1a", 0, 0, 0], ["I", "2i", 0.0876, 0.3736, 0.8162], ["I", "2i", 0.209, 0.7316, 0.6428], ["I", "2i", 0.2705, 0.0919, 0.468], ["I", "2i", 0.3615, 0.4615, 0.2771], ["I", "2i", 0.451, 0.8102, 0.0932]], "relaxed_in": "r²SCAN+rVV10", "starting_structure": "a calculated one from the Materials Project", "slab": {"atoms": 51, "thickness_A": 16.0, "surface_cell": {"a": 7.62, "b": 15.47, "gamma": 94.8}}}, "ground_state": {"method": "r²SCAN+rVV10", "program": "dft", "energy_above_hull_meV_per_atom": 0, "magnetic_order": "ferromagnetic", "kind_of_order_is_decided_in_this_method": false}, "notes_on_the_results": {"notes": ["The band edges in HSE06 rest on its gap for the crystal, of 0.55 eV. In our tests on eight semiconductors of Ru or Ir, HSE06's gaps were 0.3 eV wider than measured on average, and r²SCAN's were the nearer in six.", "The remaining notes are on the crystal's structure and ground state.", "The magnetic order is undecided, since a rougher run with opposed spins, which are slight within the atomic spheres, ended near or below parallel spins and wasn't followed up.", "In r²SCAN+rVV10, a gap as narrow as this crystal's is often half the real one, or less."]}, "run_times": {"this_property": ["The learned potential PET-OMat, first guess at the structure, which DFT may not use (17 atoms): 10 s on 4 vCPUs (Intel Xeon).", "The learned potential PET-OMat, screening and relaxations of candidate slabs, 3 runs (at most 96 atoms): from 39 s (1 face) to 4.7 min (20 faces) on 16 vCPUs (AMD EPYC), summing to 6.5 min.", "r²SCAN+rVV10 relaxation in a fixed cell, 6 runs (spin-polarised, cell with vacuum): from 75 s (34 atoms, 9 k-points, 4 steps) to 5.2 min (51 atoms, 9 k-points, 5 steps) on 16 vCPUs, summing to 17 min.", "r²SCAN+rVV10 single point, 12 runs (spin-polarised): from 26 s (17 atoms, 56 k-points) to 2.5 min (51 atoms, 12 k-points, cell with vacuum) on 16 vCPUs, summing to 16 min.", "r²SCAN+rVV10 single point with band energies, 5 runs (spin-polarised): from 14 s (17 atoms, 12 k-points, bands at 1 k-point) to 7.9 min (51 atoms, 12 k-points, bands at 17 k-points, cell with vacuum) on 16 vCPUs, summing to 19 min.", "HSE06 single point with band energies (17 atoms, 12 k-points, bands at 5 k-points, spin-polarised): 2.1 min on 32 vCPUs (Intel Xeon).", "PBEsol+U single point (17 atoms, 8 k-points, spin-polarised): 21 s on 4 vCPUs (AMD EPYC).", "HSE06 single point (17 atoms, 12 k-points, spin-polarised): 5.4 min on 32 vCPUs (AMD EPYC).", "HSE06 single point with band energies (17 atoms, 12 k-points, bands at 14 k-points, spin-polarised): 2.1 min on 32 vCPUs (AMD EPYC).", "HSE06 single point, 3 runs (34 atoms, 6 k-points, spin-polarised, cell with vacuum): 4.1 to 12 min each on 16 vCPUs (AMD EPYC), summing to 22 min.", "Together these used 26 vCPU-hours.", "These runs were for 3 cuts of its faces together."]}}